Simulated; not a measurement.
{"film": "amorphous In–Ga oxide (In:Ga = 1:1)", "defect": "one added H", "method": "Plane-wave PAW DFT in VASP 6.6.1, with the potentials In_d, Ga_d_GW, Zn, O and H, at 450 eV, in a periodic amorphous cell of about 72 metal atoms, made self-consistent at the one k-point (¼, ¼, ¼). Each run begins with a rough one in PBEsol, which in a charged cell gives a BRMIX warning, as it starts from neutral atoms. Every run is a single point at a structure that r²SCAN relaxed in our DFT code, in a cell that a learned potential had quenched. A defect's structure is a minimum from a search about one site. It needn't be the lowest there, nor its charge the stable one. The cell has one defect for about 100 O, and a uniform background cancels any charge. Its O are matched to the perfect film's by the least movement, which also names any vacant site, and a distance from the defect is from the nearest of that site and its H. The O K edge is the absorption of X-rays by one O's 1s electron, in the dipole approximation, as the mean of three polarisations. The cell is made self-consistent, without spin, with a whole 1s electron or half of one taken from that O and from the cell, in the meta-GGA r²SCAN or LAK. With that density held, the empty levels are found at four special k-points. A line's energy is its level, plus the cost in total energy of the whole hole in the same functional, plus one constant for each method, which puts crystalline ZnO's highest peak at 537.6 eV, the median of seven published spectra, which span 1.1 eV. Lines are Gaussians, 1 eV wide at half height, and there are no vibrations or excitations of a second electron. Everything is for 528 to 548 eV. The edge is where the cross-section first reaches 0.25 Mb, the mean energy is weighted by it, and a peak is a maximum that stands out by 3% of the highest. An initial-state shift is the depth of r²SCAN's 1s level with no hole, less the mean in the perfect cell. For that, the levels of the half of the atoms that lie furthest from the defect are aligned with the perfect cell's. The O is the hydroxyl's, or at a vacancy the one within 4 Å whose level the vacancy changes most, up or down. It's compared with the O at the same site of the perfect film. A film's spectrum would be the mean over all its O. The initial-state shifts aren't corrected for the charged defect's periodic images or background. In, Ga and Zn count as bonded to O within 2.65, 2.35 and 2.5 Å, and to H within 2.45, 2.2 and 2.25, and H to O within 1.3.", "film's_making": "The film is modelled by 8 cubic, periodic and stoichiometric cells of 180 atoms, with no surface and no hydrogen of their own. A learned potential cooled each from a melt, at 10 K/ps from 1,900 to 700 K, at no pressure. r²SCAN relaxed the cells to zero pressure, though a cube keeps a shear stress of about 1 GPa, and aged them: it put a vacancy (neutral, and +2) or a proton at each O, or a hydride beside each metal atom, relaxed, undid that and relaxed again, and kept any form that was over 0.04 eV lower with no O–O or metal–metal bond. A wider search can still find lower ones. A sputtered or ALD film isn't made so, and its structure may differ.", "known_errors": "At three sites in r²SCAN with a whole hole, a 3×3×3 mesh in place of the four k-points changed the cross-section by 1% on average, and moved the edge and peaks by at most 0.1 eV, though a faint peak can come or go. No larger cell was tried, and no second code has repeated a spectrum.", "lab_check": "Six measured peaks of crystalline β-Ga₂O₃, In₂O₃ and Mg(OH)₂ were compared with our nearest ones. On the scale that we had fixed beforehand, from the highest peaks of ZnO and MgO, r²SCAN's with a whole hole were 1.0 eV off on average, or 30% of the peaks' spacing, which misses our bar of 15%. That matched different peaks of MgO, so after seeing the spectra we set the scale here on ZnO alone. On it the miss is 0.5 eV (15%) with a whole hole in either functional, which is no fresh test. Half a hole does as well on the oxides, but gives no separate first peak in the hydroxide. The heights weren't checked, and we found no measured spectrum of a film like these or of a defect.", "series": "O K edges: added H atoms in amorphous In–Ga oxide (In:Ga = 1:1)", "cell": {"name": "cell 6, site 109", "atoms_with_no_defect": "In36 Ga36 O108", "side_Å": 13.23, "film's_density_g/cm³": 6.02}, "charge": "+1", "hydrogen_is": "a hydroxyl", "atoms_within_4_Å_of_the_defect_or_described_below,_by_their_numbers_in_this_cell,_xyz_in_Å": "H 180: 0.00 0.00 0.00; O 89: -0.60 0.52 -0.57; O 158: 1.75 -1.33 -0.07; In 4: -2.02 1.37 0.82; In 18: 1.12 -1.19 -2.04; O 107: -0.27 -1.87 2.21; In 6: -2.25 -0.45 -1.94; O 145: 1.91 0.67 -2.48; O 92: -2.44 -2.14 -0.60; O 77: -2.57 -0.19 2.12; O 108: -0.65 -1.12 -3.09; In 25: -0.89 -3.18 0.63; In 12: 1.30 2.59 -1.79; O 131: 0.25 -3.20 -1.17; O 109: 1.21 3.22 0.32; O 174: -1.05 2.68 1.97; O 164: -3.46 0.62 -0.53; In 16: 3.40 -0.57 0.88; O 75: 3.06 1.31 1.71", "O": "atom 89", "is": "a hydroxyl's O", "neighbours_(and_how_many_O_each_metal_has)": "In at 2.16 Å (5 O), In at 2.36 Å (6 O); H at 0.976 Å", "from_the_defect_Å": 0.98, "in_the_perfect_film": "In at 2.05 Å (4 O), In at 2.19 Å (5 O), In at 2.22 Å (6 O)", "moved_from_there_Å": 0.29, "initial-state_shift_in_r²SCAN_eV": 0.64, "of_which_the_change_from_the_perfect_film_eV": 1.06, "absorption_in_the_perfect_film": {"cross-section_in_Mb_at_every_0.5_eV_from_528_eV": {"r²SCAN, whole hole": "0.00 0.00 0.00 0.01 0.04 0.13 0.30 0.47 0.64 0.81 0.87 0.84 0.82 0.70 0.56 0.53 0.52 0.59 0.74 0.84 0.80 0.71 0.66 0.58 0.43 0.35 0.33 0.31 0.29 0.27 0.26 0.29 0.33 0.33 0.35 0.40 0.39 0.37 0.39 0.41 0.41", "r²SCAN, half a hole": "0.00 0.00 0.00 0.02 0.06 0.15 0.29 0.47 0.72 0.92 0.91 0.86 0.91 0.83 0.67 0.59 0.60 0.71 0.88 1.01 1.01 0.95 0.91 0.74 0.56 0.47 0.43 0.39 0.34 0.31 0.32 0.36 0.37 0.39 0.43 0.43 0.40 0.40 0.43 0.43 0.43", "LAK, whole hole": "0.00 0.00 0.00 0.01 0.07 0.17 0.33 0.47 0.63 0.80 0.85 0.81 0.80 0.69 0.57 0.53 0.53 0.59 0.70 0.77 0.73 0.68 0.65 0.57 0.43 0.35 0.32 0.30 0.27 0.25 0.26 0.29 0.33 0.34 0.36 0.40 0.37 0.36 0.38 0.40 0.39"}, "peaks_in_eV_(and_Mb)": {"r²SCAN, whole hole": "533.0 (0.87), 537.6 (0.85), 545.7 (0.41)", "r²SCAN, half a hole": "532.7 (0.95), 534.0 (0.91), 537.7 (1.03), 545.2 (0.44)", "LAK, whole hole": "532.9 (0.85), 537.5 (0.77), 545.5 (0.40)"}, "edge_eV": {"r²SCAN, whole hole": 530.88, "r²SCAN, half a hole": 530.88, "LAK, whole hole": 530.76}, "mean_energy_eV": {"r²SCAN, whole hole": 538.1, "r²SCAN, half a hole": 538.16, "LAK, whole hole": 538.04}}, "absorption_with_the_defect": {"cross-section_in_Mb_at_every_0.5_eV_from_528_eV": {"r²SCAN, whole hole": "0.00 0.00 0.00 0.00 0.00 0.00 0.00 0.01 0.03 0.10 0.23 0.43 0.68 0.96 1.24 1.41 1.24 0.99 0.91 0.86 0.86 0.92 0.87 0.76 0.65 0.55 0.47 0.38 0.33 0.31 0.26 0.23 0.22 0.22 0.23 0.25 0.28 0.33 0.42 0.48 0.48", "r²SCAN, half a hole": "0.00 0.00 0.00 0.00 0.00 0.00 0.00 0.01 0.04 0.10 0.19 0.33 0.55 0.76 0.81 0.82 0.91 1.03 1.01 0.87 0.98 1.24 1.29 1.20 1.07 0.93 0.73 0.59 0.51 0.41 0.33 0.30 0.28 0.27 0.28 0.28 0.31 0.38 0.44 0.49 0.49", "LAK, whole hole": "0.00 0.00 0.00 0.00 0.00 0.00 0.00 0.01 0.04 0.11 0.24 0.43 0.70 1.03 1.34 1.44 1.19 0.92 0.84 0.83 0.83 0.84 0.79 0.72 0.65 0.57 0.50 0.40 0.33 0.30 0.26 0.22 0.20 0.21 0.22 0.25 0.29 0.34 0.42 0.47 0.46"}, "peaks_in_eV_(and_Mb)": {"r²SCAN, whole hole": "535.5 (1.41), 538.5 (0.92)", "r²SCAN, half a hole": "536.7 (1.05), 538.8 (1.30)", "LAK, whole hole": "535.4 (1.45)"}, "edge_eV": {"r²SCAN, whole hole": 533.04, "r²SCAN, half a hole": 533.24, "LAK, whole hole": 533.02}, "mean_energy_eV": {"r²SCAN, whole hole": 538.71, "r²SCAN, half a hole": 539.33, "LAK, whole hole": 538.66}}, "change_from_the_perfect_film_eV": {"edge": {"r²SCAN, whole hole": 2.17, "r²SCAN, half a hole": 2.36, "LAK, whole hole": 2.26}, "mean energy": {"r²SCAN, whole hole": 0.61, "r²SCAN, half a hole": 1.17, "LAK, whole hole": 0.62}}, "run_times": ["r²SCAN ground state, with core levels and field gradients, in VASP, 2 runs (180 to 181 atoms): 537 to 664 s each on 16 vCPUs (AMD EPYC).", "r²SCAN single point with a core hole, and its absorption at that density, in VASP, 2 runs (180 to 181 atoms): 2,472 to 3,504 s each on 16 vCPUs (AMD EPYC).", "r²SCAN single point with half a core hole, and its absorption at that density, in VASP, 2 runs (180 to 181 atoms): 2,570 to 3,206 s each on 16 vCPUs (AMD EPYC).", "LAK single point with a core hole, and its absorption at that density, in VASP, 2 runs (180 to 181 atoms): 1,767 to 2,037 s each on 16 vCPUs (AMD EPYC, Intel Xeon).", "LAK ground state, with core levels and field gradients, in VASP, 2 runs (180 to 181 atoms): 647 to 1,495 s each on 16 vCPUs (AMD EPYC)."]}